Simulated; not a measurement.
{"fragment": "C2", "formula": "C2", "covered_by": "O*, 14 in the cell, or 13.8 a nm²", "face": "Ru(0001)", "about": "Part of a network of reactions for the thermal atomic layer deposition of Ru on itself. The slab was cut from the crystal at rev-vdW-DF2's lattice (a = 2.711, c = 4.276 Å), and is 6.4 Å thick, with its lowest 50% of atoms held. In rev-vdW-DF2's tests of this slab with Cl, CO and an adatom, a finer k-mesh than the energies' moved an energy of adsorption by up to 0.01 eV (0.5%), a wider cell (where the site was the same) by 0.01 eV (0.6%), and more held layers by 0.07 eV (3.3%), where the percentages are of those energies' mean size.", "method": "Plane-wave PAW DFT in our DFT code. rev-vdW-DF2 made the structures and vibrations, from starts that learned potentials proposed, and r²SCAN+rVV10, optB88-vdW and RPBE are single points on those structures. optB88-vdW is close kin to rev-vdW-DF2, so their agreement shows little. RPBE has no dispersion, so it binds large fragments too weakly, to the slab and to each other. A star marks what is adsorbed. Energies are electronic, with no zero-point energy unless they say so. PET-MAD ran with D3 dispersion. The slab is Ru64, with its lowest 32 atoms held, in a cell of 1.02 nm² by 22.5 Å, with a dipole correction. Its k-mesh is 2×2 shifted for structures and 3×3 shifted for energies, which are extrapolated from a Gaussian smearing of 0.2 eV. Each energy had a search for lower electronic states. rev-vdW-DF2's also tested for a magnet, and the other methods have spin only where it found one. In a bond or a structure the slab's atoms are marked (s) and the layer's (l), and z is from the slab's highest atom under the layer alone. Atoms count as bonded within 1.22 times the sum of their covalent radii plus 0.1 Å, and hollows of different stacking aren't told apart. Wavenumbers are with the slab held still, so by the reduced mass the stretch of a bond to one of its atoms is too low, by up to about half where that atom is much the lighter. The layer is held still too, so the stretch of a heavy atom's bond to one of its light atoms can be several times too low. The layer's copies are spectators, and whatever the equation names is added to them. Every structure has that same count, which stay whole on the slab but are arranged anew, and its energy is taken against the layer alone, as its own search arranged it, which needn't be the lowest way. What is added can squeeze the spectators into the rest of a small cell, which can cost more than on a wide face at this coverage. Only a metal atom that is added, bare or in a complex, may bond to spectators, and not if one of its ligands is their like. Any other bond to one counts as another species, and so as another step. Whether such a layer would form, or last at a process's temperature, isn't tested here.", "the_layer_alone_in_rev-vdW-DF2": {"copies_by_their_bonds": {"O to 3 Ru": 14}}, "known_errors": ["Against 9 binding energies of H, O and small molecules on Ru, Rh and Ir, derived from measurements, the mean absolute error was 0.33 eV (29% of the mean size) in rev-vdW-DF2, 0.49 (43%) in r²SCAN+rVV10, 0.33 (29%) in optB88-vdW and 0.29 (25%) in RPBE. In rev-vdW-DF2, all of them were too strong. RPBE's error is mostly that of NH₃ and two alkanes, which it binds too weakly or not at all. In rev-vdW-DF2, 7 differences between them of over 0.2 eV (0.61 on average) were 25% off, and 100% had the right sign. So rev-vdW-DF2 missed our pass mark (0.2 eV and 25%, with differences under 50% off and 85% right in sign). Trends between faces are barely tested. No measured case had a halogen, a precursor or a large ligand, or was on Mo or a compound.", "No measured case had B, Si, P, a bare cluster or a C–C scission, and the error in an energy of formation grows with each atom.", "That check is of clean faces. Among spectators only two values were checked, water's binding among O on Ru and CO's barrier to burning among O on Rh (with 0.44 of a layer, against the measured 0.5), and the mean absolute error was 0.18 eV (20% of the mean size) in rev-vdW-DF2, 0.33 (37%) in r²SCAN+rVV10, 0.18 (21%) in optB88-vdW and 0.27 (30%) in RPBE. These are too few for a pass.", "A lower arrangement may exist. A fragment that is no step's reactant has seldom had such a start.", "Of 161 random states and tops on covered faces, a search twice as long from another seed found one lower by over 0.1 eV for 29 (18%), by 1.12 eV at most, and only a higher one for 25. It found one for 1 of the 2 that had none.", "In 14 random cases with no spin in the narrower cells, VASP's r²SCAN+rVV10 gave the saddles' heights over their two ends within 0.008 eV of this program's on average (1.0% of their mean size), and 0.04 eV at worst."], "search": "The learned potential PET-MAD relaxed 56 starts, and then 32 changes to the lowest. Some were set aside, as a spectator rose out of contact with the slab (5 starts); it bonded to a spectator (4 starts). Another learned potential relaxed the lowest again. DFT relaxed 2 of the proposed structures.", "reaction": "2 CH4(g) → C2* + 4 H2(g)", "its_energy_eV": {"covered": {"rev-vdW-DF2": 6.74, "r²SCAN+rVV10": 7.03, "optB88-vdW": 6.77, "RPBE": 7.6, "range": "0.86 eV, 12% of their mean size (0.29 eV without RPBE)", "signs": "agree"}, "clean": {"rev-vdW-DF2": 2.94, "r²SCAN+rVV10": 3.14, "optB88-vdW": 3.04, "RPBE": 3.6}}, "rise_from_the_clean_face_eV": {"rev-vdW-DF2": 3.8, "r²SCAN+rVV10": 3.89, "optB88-vdW": 3.73, "RPBE": 4.0, "range": "0.27 eV, 7% of their mean size (0.16 eV without RPBE)", "signs": "agree"}, "in_rev-vdW-DF2": {"bonded": "C to 3 Ru; C to 1 Ru", "bonded_on_the_clean_face": "C to 3 Ru (×2)", "bonds_to_the_slab_Å": {"C1–Ru(s)": [2.0, 2.05, 2.08], "C2–Ru(s)": [2.28]}, "own_bonds_Å": {"C1–C2": 1.33}, "bader_charge_e": -0.49, "bader_charges_e": {"C1": -0.52, "C2": 0.03}, "work_function_eV": {"the_layer_alone": 6.62, "with_it": 6.72}, "wavenumbers_cm-1": "184 232 379 490 544 1448", "to_the_nearest_spectators_Å": ["C2–O(l) 2.53", "C2–O(l) 2.56", "C1–O(l) 2.73"], "structure_Å": "C1 0.00 0.00 1.31; C2 0.54 -0.92 2.10; Ru(s) -1.35 -0.79 -0.01; Ru(s) 1.34 -0.85 -0.03; Ru(s) -0.02 1.56 0.06; O(l) 2.70 -0.02 1.15; O(l) -1.34 -2.39 1.18; O(l) -2.73 -0.01 1.20"}, "run_times": ["a search for a fragment's layers with the learned potential PET-MAD (82 atoms): 707 s on 16 vCPUs (AMD EPYC).", "anneals by molecular dynamics, and relaxations with a learned potential, and not DFT (78 atoms): 85 s on one shared H100.", "relaxations with a learned potential, and not DFT, 2 runs (78 to 80 atoms): 1 s each on one shared H100.", "rev-vdW-DF2 relaxation of a slab in our DFT code, 5 runs (78 to 80 atoms): 42 to 174 s each on 16 vCPUs (AMD EPYC, Intel Xeon).", "rev-vdW-DF2 single point on a slab in our DFT code, with a search for lower electronic states, 3 runs (78 to 80 atoms): 23 to 491 s each on 16 vCPUs (AMD EPYC, Intel Xeon).", "a search for a fragment's poses with the learned potential PET-MAD (66 atoms): 89 s on 16 vCPUs (AMD EPYC).", "a search for a fragment's poses among spectators with the learned potential PET-MAD (80 atoms): 453 s on 16 vCPUs (Intel Xeon).", "r²SCAN+rVV10 single point on a slab in our DFT code, with a search for lower electronic states, 2 runs (78 to 80 atoms): 111 to 143 s each on 16 vCPUs (AMD EPYC).", "optB88-vdW single point on a slab in our DFT code, with a search for lower electronic states, 2 runs (78 to 80 atoms): 42 to 115 s each on 16 vCPUs (AMD EPYC, Intel Xeon).", "RPBE single point on a slab in our DFT code, with a search for lower electronic states, 2 runs (78 to 80 atoms): 42 to 89 s each on 16 vCPUs (AMD EPYC, Intel Xeon).", "rev-vdW-DF2 force constants of an adsorbate by finite differences in our DFT code (80 atoms): 283 s on 16 vCPUs (Intel Xeon)."]}